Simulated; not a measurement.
{"material": "amorphous SiO₂/largely crystalline HfO₂ with an oxide layer of Pb", "family": "dipole layers between amorphous silica and largely crystalline hafnia", "design": {"dopant": "Pb", "codopant": null, "share": 50}, "added_cations_1e14_per_cm2": {"Pb": 7.26}, "method": "Learned potentials made this structure. NEP89 quenched the two films, and PET-MAD relaxed them, and then, with every mass set to 25 u, melted the middle of the stack at 5000 K, held it at 3200 K for 4.5 ps, cooled it to 1400 K in 9 ps and then to 100 K, and relaxed it. r²SCAN at 500 eV (PAW, Γ point, dipole correction) then relaxed it for up to 12 steps, towards 0.12 eV/Å. Atoms tagged 0 stayed where the potentials put them, and those tagged 2 moved as one body. The undoped stacks' and crystalline oxides' values were calculated beforehand in the DFT code, with the same PAW files. A threshold shift is the vacuum step of a blank, which is the same stack with a layer of HfO₂, less this stack's.", "check_against_measurements": "This method missed its check: for six elements, differences between mean shifts were 0.32 V off, where 0.25 was allowed and predicting no change gives 0.44. That supports a large change's direction, and not its size. The other quantities are unchecked. No measured shift was compared for Pb.", "limits": "There is no silicon channel, gate metal or fixed charge, and the layer was put at the interface by hand. The potentials have no explicit long-range electrostatics. PET-MAD's energies favour large dipoles more than r²SCAN's do, so it probably exaggerates differences between layers. The slab's free faces can set its gap. The melt's height is fixed by an assumed volume for each oxide, which the added thickness mostly repeats.", "note": "This is one small glass. Its step scatters from glass to glass by 0.6 to 1.2 V, depending on the layer, so only the mean of many is a prediction. A state's shares are as the DFT code divides it among the atoms, and another division would give other shares.", "zero_of_the_shifts": "The blank only adds HfO₂ to HfO₂, which should shift nothing, yet its vacuum step lies 0.26 ± 0.05 V from that of the stack with no layer, for an unknown cause. So the zero of these shifts is unsure by about that much, and those from the blank were mostly more negative than the measured ones.", "threshold_shift_of_all_cells_V": {"mean": -0.876, "standard_error": 0.071, "cells": 128, "mean_from_the_stack_with_no_layer": -0.611}, "r2SCAN": {"vacuum_step_hafnia_less_silica_eV": 0.005, "slab_gap_eV": 2.43, "highest_filled_state_shares": {"Si": 0.0, "O": 0.94, "Hf": 0.05, "Pb": 0.0}, "lowest_empty_state_shares": {"Si": 0.03, "O": 0.36, "Hf": 0.0, "Pb": 0.61}, "threshold_shift_V": -1.424, "largest_force_left_eV_per_angstrom": 0.114, "dopants": {"Pb": {"effective_coordination_number": 3.84, "oxygen_bond_angstrom": 2.399, "share_of_its_oxygens_on_Si": 0.75, "share_of_its_oxygens_on_Hf": 0.42}}, "Si_O_Si_bridges": 40, "oxygens_on_one_Si": 17, "O_O_bonds": 0}, "structure_from_the_learned_potentials": {"cell_angstrom": [10.5, 10.5, 30.0], "elements": "Si O O Si Si Si Si O O Si Si O Si O O O O O O Si O O Si O O O O Si O Si O Si O O O O O O Si O O O Si O Si O Si Si O Si O Si Si O O Si O O O O O O O Si O Si O O O O O O O O O Hf Hf Hf O O O Hf O Hf O Hf O Hf Hf Hf O O O Hf O O Hf Hf O O Hf Hf O O O Hf O O Hf O O Hf O O O O O Hf Hf O O Hf O O Hf O O Hf Hf O O O O O O O O O O O Hf O O O O Pb O O O O O Pb Pb Pb O O Pb Pb Pb Pb", "tags": "0001100000110101011101100110010111110111010011111000110111100100101010101212122222122221221121121121212111221112112121221122122221112112112111221111111111111111", "positions_angstrom": [[0.76, 0.581, 6.082], [4.452, 4.374, 8.248], [8.65, 3.185, 6.971], [0.128, 6.496, 14.012], [10.13, 4.993, 10.555], [4.683, 7.5, 6.781], [5.706, 1.906, 6.174], [0.191, 9.733, 6.789], [2.17, 0.05, 5.429], [8.631, 1.666, 6.382], [2.67, 5.096, 11.331], [3.082, 6.15, 10.131], [9.533, 9.768, 7.931], [7.36, 5.537, 13.073], [4.379, 6.017, 6.169], [8.941, 4.287, 11.424], [1.183, 1.844, 7.007], [1.204, 0.349, 11.582], [3.665, 3.89, 10.835], [8.087, 1.626, 12.662], [5.341, 3.475, 5.91], [5.639, 10.291, 9.684], [3.98, 9.002, 14.312], [3.704, 10.429, 7.684], [3.813, 7.754, 8.137], [6.828, 2.116, 11.731], [9.998, 6.593, 10.452], [9.352, 4.511, 7.575], [2.787, 3.875, 6.271], [8.577, 4.517, 13.038], [4.206, 8.718, 5.791], [4.018, 4.433, 19.304], [10.193, 10.26, 9.354], [2.407, 4.271, 19.134], [9.182, 1.112, 11.523], [6.615, 8.513, 11.456], [7.197, 1.58, 5.632], [3.008, 5.534, 12.791], [3.573, 3.376, 9.314], [5.03, 10.368, 12.382], [8.646, 0.603, 7.624], [1.249, 6.366, 15.148], [1.56, 3.396, 7.218], [2.054, 3.38, 8.764], [3.123, 7.692, 9.673], [1.109, 4.641, 11.061], [0.358, 7.768, 11.174], [1.789, 0.467, 13.139], [4.106, 8.512, 10.647], [7.62, 7.162, 7.93], [9.89, 1.242, 5.389], [4.726, 0.668, 8.714], [5.347, 9.482, 11.106], [2.764, 1.716, 13.258], [8.622, 8.436, 7.927], [10.244, 10.5, 10.976], [7.136, 6.624, 9.355], [3.976, 1.822, 9.557], [9.976, 5.066, 13.641], [9.582, 4.357, 9.171], [0.354, 4.46, 6.94], [7.724, 0.51, 13.76], [4.675, 0.869, 5.455], [4.265, 4.461, 6.624], [9.862, 9.002, 11.493], [3.661, 10.243, 6.059], [1.586, 8.156, 10.129], [8.454, 5.859, 7.346], [0.711, 7.234, 12.673], [5.608, 1.663, 7.791], [4.75, 3.195, 18.644], [6.298, 7.531, 7.043], [10.232, 1.633, 21.02], [6.619, 1.624, 24.609], [10.304, 8.561, 20.814], [5.181, 1.623, 23.083], [4.29, 9.288, 17.188], [10.436, 5.118, 23.079], [6.293, 10.372, 22.796], [9.064, 5.117, 24.547], [3.767, 6.878, 22.604], [10.431, 1.622, 23.08], [4.504, 5.806, 18.487], [5.179, 8.624, 23.089], [3.765, 10.376, 22.601], [7.766, 10.371, 24.181], [9.026, 3.363, 22.596], [4.067, 6.969, 20.382], [7.769, 6.871, 24.181], [7.77, 3.368, 24.179], [7.232, 2.064, 17.188], [9.443, 7.301, 14.854], [3.808, 8.628, 24.561], [8.736, 3.547, 17.436], [7.731, 9.09, 20.468], [9.019, 6.873, 22.597], [1.449, 8.832, 19.197], [4.153, 10.328, 20.398], [1.367, 8.623, 24.608], [7.553, 3.824, 19.154], [2.516, 6.873, 24.186], [6.204, 1.917, 18.983], [6.302, 3.371, 22.788], [5.198, 1.472, 20.839], [3.625, 8.499, 18.996], [8.966, 3.182, 20.527], [1.053, 3.37, 22.788], [6.625, 5.119, 24.609], [9.252, 10.392, 20.432], [10.374, 4.958, 17.285], [5.07, 0.244, 18.471], [2.518, 3.37, 24.182], [10.358, 10.221, 18.739], [10.17, 3.324, 18.985], [1.046, 6.872, 22.795], [4.981, 8.631, 21.058], [1.044, 10.374, 22.795], [0.797, 5.41, 19.179], [2.514, 10.374, 24.185], [9.06, 8.623, 24.552], [5.812, 7.932, 17.206], [6.519, 6.345, 18.062], [3.809, 1.623, 24.557], [3.774, 3.369, 22.6], [8.37, 7.309, 20.522], [6.294, 6.874, 22.798], [1.373, 5.12, 24.608], [10.43, 8.623, 23.081], [5.185, 5.12, 23.084], [7.837, 5.352, 16.749], [2.244, 9.851, 17.432], [7.912, 1.433, 20.02], [9.016, 10.373, 22.594], [9.942, 5.246, 20.727], [9.85, 2.098, 16.598], [6.62, 8.622, 24.611], [2.058, 6.855, 20.108], [0.565, 7.247, 18.086], [1.367, 1.626, 24.61], [2.226, 10.411, 20.191], [9.574, 6.648, 16.803], [3.283, 8.188, 15.619], [3.813, 5.122, 24.553], [9.059, 1.618, 24.554], [4.442, 4.986, 20.798], [1.015, 9.157, 15.589], [0.59, 0.388, 14.221], [4.732, 10.155, 15.241], [2.651, 9.544, 13.515], [4.903, 7.843, 13.68], [8.474, 7.164, 18.451], [3.45, 5.875, 14.91], [7.236, 3.18, 9.927], [8.469, 0.502, 16.037], [6.545, 6.594, 20.043], [8.469, 2.968, 13.547], [6.011, 6.319, 11.24], [7.142, 8.555, 13.677], [4.892, 1.712, 13.618], [1.144, 1.581, 18.082]]}, "structure_after_r2SCAN": {"cell_angstrom": [10.5, 10.5, 30.0], "elements": "Si O O Si Si Si Si O O Si Si O Si O O O O O O Si O O Si O O O O Si O Si O Si O O O O O O Si O O O Si O Si O Si Si O Si O Si Si O O Si O O O O O O O Si O Si O O O O O O O O O Hf Hf Hf O O O Hf O Hf O Hf O Hf Hf Hf O O O Hf O O Hf Hf O O Hf Hf O O O Hf O O Hf O O Hf O O O O O Hf Hf O O Hf O O Hf O O Hf Hf O O O O O O O O O O O Hf O O O O Pb O O O O O Pb Pb Pb O O Pb Pb Pb Pb", "tags": "0001100000110101011101100110010111110111010011111000110111100100101010101212122222122221221121121121212111221112112121221122122221112112112111221111111111111111", "positions_angstrom": [[0.76, 0.581, 6.082], [4.452, 4.374, 8.248], [8.65, 3.185, 6.971], [0.274, 6.756, 13.78], [10.186, 5.162, 10.468], [4.683, 7.5, 6.781], [5.706, 1.906, 6.174], [0.191, 9.733, 6.789], [2.17, 0.05, 5.429], [8.631, 1.666, 6.382], [2.663, 5.136, 11.324], [2.939, 6.179, 10.079], [9.533, 9.768, 7.931], [7.383, 5.64, 13.287], [4.379, 6.017, 6.169], [8.898, 4.796, 11.39], [1.183, 1.844, 7.007], [1.273, 0.608, 11.382], [3.674, 3.943, 10.809], [8.142, 1.836, 12.39], [5.341, 3.475, 5.91], [5.619, 10.297, 9.7], [4.197, 9.39, 13.841], [3.704, 10.429, 7.684], [3.813, 7.754, 8.137], [6.908, 2.404, 11.478], [10.248, 6.743, 10.11], [9.352, 4.511, 7.575], [2.787, 3.875, 6.271], [8.668, 4.74, 13.04], [4.206, 8.718, 5.791], [4.483, 4.965, 18.897], [10.26, 10.272, 9.285], [2.869, 4.793, 18.753], [9.234, 1.253, 11.306], [6.795, 8.666, 11.482], [7.197, 1.58, 5.632], [3.141, 5.596, 12.739], [3.568, 3.376, 9.316], [4.892, 10.305, 12.348], [8.646, 0.603, 7.624], [1.379, 6.79, 14.944], [1.56, 3.396, 7.218], [2.054, 3.38, 8.764], [3.197, 7.701, 9.653], [1.087, 4.664, 11.083], [0.509, 7.918, 10.957], [1.834, 0.77, 12.934], [4.306, 8.337, 10.641], [7.62, 7.162, 7.93], [9.89, 1.242, 5.389], [4.726, 0.668, 8.714], [5.432, 9.443, 11.086], [2.872, 1.966, 13.062], [8.622, 8.436, 7.927], [10.316, 10.635, 10.87], [7.122, 6.612, 9.363], [3.967, 1.825, 9.551], [10.072, 5.29, 13.649], [9.582, 4.357, 9.171], [0.354, 4.46, 6.94], [7.736, 0.717, 13.462], [4.675, 0.869, 5.455], [4.265, 4.461, 6.624], [10.035, 9.124, 11.443], [3.661, 10.243, 6.059], [1.76, 8.414, 10.014], [8.454, 5.859, 7.346], [0.907, 7.232, 12.365], [5.608, 1.663, 7.791], [5.219, 3.737, 18.215], [6.298, 7.531, 7.043], [10.688, 2.156, 20.633], [7.108, 2.17, 24.216], [10.803, 9.122, 20.43], [5.67, 2.169, 22.69], [4.667, 9.776, 16.815], [10.925, 5.664, 22.686], [6.782, 10.918, 22.403], [9.552, 5.663, 24.154], [4.256, 7.424, 22.211], [10.92, 2.168, 22.687], [4.944, 6.345, 18.073], [5.667, 9.17, 22.696], [4.254, 10.922, 22.208], [8.255, 10.917, 23.788], [9.514, 3.909, 22.203], [4.54, 7.506, 20.003], [8.258, 7.417, 23.788], [8.258, 3.914, 23.786], [7.736, 2.552, 16.824], [9.628, 7.722, 14.466], [4.296, 9.174, 24.168], [9.181, 4.057, 17.089], [8.199, 9.599, 20.131], [9.508, 7.419, 22.204], [1.864, 9.36, 18.886], [4.604, 10.875, 20.005], [1.856, 9.169, 24.215], [7.976, 4.338, 18.8], [3.005, 7.419, 23.793], [6.652, 2.43, 18.574], [6.791, 3.917, 22.395], [5.664, 2.009, 20.427], [4.04, 9.011, 18.613], [9.398, 3.692, 20.153], [1.541, 3.916, 22.395], [7.113, 5.665, 24.216], [9.692, 10.935, 20.051], [10.793, 5.493, 17.028], [5.481, 0.767, 18.045], [3.007, 3.917, 23.789], [10.785, 10.758, 18.341], [10.598, 3.791, 18.626], [1.534, 7.419, 22.402], [5.438, 9.181, 20.659], [1.532, 10.92, 22.402], [1.272, 5.956, 18.852], [3.003, 10.92, 23.792], [9.548, 9.169, 24.159], [6.247, 8.45, 16.755], [6.96, 6.877, 17.664], [4.298, 2.169, 24.164], [4.263, 3.915, 22.207], [8.778, 7.814, 20.159], [6.783, 7.42, 22.405], [1.861, 5.666, 24.215], [10.919, 9.17, 22.688], [5.674, 5.666, 22.692], [8.275, 5.858, 16.408], [2.65, 10.394, 17.057], [8.351, 1.944, 19.641], [9.504, 10.92, 22.201], [10.399, 5.778, 20.352], [10.374, 2.702, 16.202], [7.108, 9.168, 24.218], [2.518, 7.378, 19.765], [1.015, 7.784, 17.753], [1.855, 2.172, 24.217], [2.678, 10.969, 19.794], [10.019, 7.156, 16.476], [3.572, 8.624, 15.325], [4.302, 5.668, 24.16], [9.548, 2.164, 24.161], [4.919, 5.516, 20.384], [1.383, 9.497, 15.404], [0.607, 0.731, 13.974], [4.975, 10.533, 14.819], [2.647, 9.826, 13.352], [4.952, 7.979, 13.416], [8.901, 7.696, 18.095], [3.704, 6.331, 14.79], [7.098, 3.79, 9.796], [9.127, 1.033, 15.642], [6.945, 7.146, 19.646], [8.636, 3.124, 13.317], [6.055, 6.48, 11.535], [7.364, 8.904, 13.78], [5.004, 2.015, 13.401], [1.648, 2.131, 17.783]]}, "run_times": ["melt and quench of 2 cells with the learned potential PET-MAD, 64 runs (160 atoms): 1,930 to 5,071 s each on 4 vCPUs (AMD EPYC, Intel Xeon).", "r²SCAN relaxation, 128 runs (160 atoms): 90 to 915 s each on 16 vCPUs (AMD EPYC, Intel Xeon).", "HSE06 single point, 4 runs (160 atoms): 415 to 471 s each on 16 vCPUs (AMD EPYC)."]}